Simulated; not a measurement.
{"formula": "Ra2YbAg5S6", "space_group": "C2/m", "property": "Bader charges", "method": {"name": "r²SCAN, with Bader's analysis of the density", "program": "our DFT code", "known_error": "In our tests on over 100 crystals, our DFT code's and VASP's mean charges of an element differed by 0.01 e in the median, and by about 0.3 e at most, in perchlorates, where our DFT code's match a calculation with all the electrons."}, "notes": ["Sites are numbered by element in the order of the structure's list, and are given only where an element's atoms differ by 0.05 e or more.", "A Bader charge is not an oxidation state: in a salt it's usually smaller, and in an alloy it also counts how the atoms share the space.", "Our own script averages the atoms' charges, and gives any maximum of the density on a bond between two like atoms of a non-metal or metalloid to those atoms.", "Electrons between the atoms, as in an electride, count as an atom's unless the density has a maximum there.", "The values leave out spin–orbit coupling.", "The remaining notes are on the crystal's structure and ground state.", "Nearly all the compounds of Ra from which the hull is built are copies of like elements' compounds, so a missing competing phase is likelier than usual.", "r²SCAN binds trivalent Yb too weakly, by about 0.6 eV for each Yb atom beyond its usual error, and divalent YbCl₂ by 0.4, in our tests against measurement. It also puts Yb's filled 4f levels too high, which narrows the gap of a compound of divalent Yb or closes it.", "r²SCAN can give a metal moments that are too large, or that the real one lacks, and can choose the wrong order."], "caution": "The crystal's structure or ground state is in some doubt; see the notes after the results.", "values": {"mean_charges_e": {"Ag": 0.34, "Ra": 1.52, "Yb": 1.82, "S": -1.1}, "charges_of_unlike_sites_e": {"Ag1": 0.3, "Ag2": 0.33, "Ag3": 0.38, "S1": -1.32, "S2": -0.91, "S3": -1.07}, "mean_basin_volumes_Å3": {"Ag": 19.9, "Ra": 29.6, "Yb": 15.3, "S": 26.6}}, "structure": {"cell": {"a": 14.174, "b": 4.225, "c": 11.184, "beta": 94.05}, "sites": [["Ag", "2a", 0, 0, 0], ["Ag", "4i", 0.022, 0, 0.2523], ["Ag", "4i", 0.36, 0, 0.0429], ["Ra", "4i", 0.252, 0, 0.7042], ["Yb", "2d", 0, 0.5, 0.5], ["S", "4i", 0.123, 0, 0.4526], ["S", "4i", 0.1582, 0, 0.0925], ["S", "4i", 0.42, 0, 0.2638]], "relaxed_in": "r²SCAN", "starting_structure": "a guess, made by putting other elements into another crystal's structure, with its cell estimated from like compounds, by learned potentials and a fit to DFT's volumes"}, "ground_state": {"method": "r²SCAN", "program": "our DFT code", "energy_above_hull_meV_per_atom": 0, "magnetic_order": "ferromagnetic", "kind_of_order_is_decided_in_this_method": false}, "notes_on_the_results": {"notes": ["The remaining notes are on the crystal's structure and ground state.", "The magnetic order is undecided, since an order that lay near or below parallel spins in rougher runs has no final run on this structure.", "Relaxing the crystal in its magnetic order failed or led to another order, so its structure is not its own minimum.", "The ground state's Fermi level lies about 0.2 eV below a gap of about 1.7 eV, with 1 hole between them for every 14 atoms.", "With an open 4f shell on Yb, the crystal may really have a gap: in our tests r²SCAN left none in NaYbS₂, to which HSE06 gave 2.2 eV."]}, "run_times": {"this_property": ["Our DFT code, r²SCAN single point with Bader charges, with its SCF unconverged (28 atoms, 160 k-points, spin-polarised): 19 min on 16 vCPUs (Intel Xeon).", "Our DFT code, r²SCAN single point with Bader charges (28 atoms, 160 k-points, spin-polarised): 60 min on 32 vCPUs (Intel Xeon).", "Together these used 37 vCPU-hours."]}}